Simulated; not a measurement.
{"formula": "Y3CP", "space_group": "Cmcm", "property": "a calculation that gave no result", "of": {"calculation": "magnetocrystalline anisotropy", "settings": {"functional": "r2SCAN", "self-consistent": false}}, "method": {"name": "magnetocrystalline anisotropy, for the crystal as relaxed in r²SCAN", "program": "dft"}, "notes": ["The remaining notes are on the crystal's structure and ground state.", "r²SCAN can give a metal moments that are too large, or that the real one lacks, and can choose the wrong order."], "caution": "The crystal's structure or ground state is in some doubt; see the notes after the results.", "structure": {"cell": {"a": 3.772, "b": 11.997, "c": 9.335}, "sites": [["Y", "4c", 0, 0.0704, 0.25], ["Y", "8f", 0, 0.369, 0.0587], ["C", "4a", 0, 0, 0], ["P", "4c", 0, 0.7471, 0.25]], "relaxed_in": "r²SCAN", "starting_structure": "a calculated one from the Open Quantum Materials Database"}, "ground_state": {"method": "r²SCAN", "program": "dft", "energy_above_hull_meV_per_atom": 55, "magnetic_order": "ferromagnetic", "kind_of_order_is_decided_in_this_method": false}, "notes_on_the_results": {"notes": ["The anisotropy is not settled, since the spins' response to spin–orbit coupling could not be solved.", "The remaining notes are on the crystal's structure and ground state.", "The magnetic order is undecided, since a rougher run with opposed spins, which are slight within the atomic spheres, ended near or below parallel spins and wasn't followed up."]}, "run_times": {"this_calculation": ["r²SCAN single point with force-theorem magnetic anisotropy, stopped by an error (10 atoms, 192 k-points, spin-polarised): 3.0 min on 16 vCPUs (AMD EPYC)."]}}